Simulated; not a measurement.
{"formula": "Mo3Te2S4", "space_group": "P3m1", "property": "relaxed structure and formation energy", "method": {"name": "r²SCAN+rVV10", "program": "dft", "known_error": "On layered crystals in our tests, it missed measured formation enthalpies by 0.08 eV per atom and volumes by 1.9% on average. Its competing phases and elements may have used one too. Put on one zero, their energies agreed within 0.13 meV per atom in nine of ten, but about one magnetic run in fifty ended in another state."}, "notes": ["The values with spin–orbit coupling rest on a further run, with no atom moved. All the others leave it out.", "The hull is built from a list of measured and predicted phases of these elements, in the same method. Most of those were relaxed by a learned potential and then loosely by DFT, which in a few left the potential's cell as it was.", "In our tests the cohesive energies of 22 transition metals missed by 0.4 eV per atom on average, and a compound carries its elements' errors in proportion.", "A label such as Mo1 counts that element's sites, in the structure's order.", "The formation energy is relative to bcc Mo, trigonal Te and orthorhombic S₈."], "caution": "Some of these results are doubtful; see the notes after them.", "structure": {"cell": {"a": 3.283, "c": 20.191}, "sites": [["Mo", "1a", 0, 0, 0], ["Mo", "1a", 0, 0, 0.3635], ["Mo", "1b", "1/3", "2/3", 0.667], ["Te", "1b", "1/3", "2/3", 0.0941], ["Te", "1b", "1/3", "2/3", 0.9058], ["S", "1a", 0, 0, 0.5917], ["S", "1a", 0, 0, 0.7424], ["S", "1b", "1/3", "2/3", 0.2881], ["S", "1b", "1/3", "2/3", 0.4388]], "relaxed_in": "r²SCAN+rVV10", "before_relaxation": {"source": "a calculated one from the Alexandria database", "space_group": "P3m1", "cell": {"a": 3.302, "c": 22.549}, "sites": [["Mo", "1a", 0, 0, 0], ["Mo", "1a", 0, 0, 0.3598], ["Mo", "1b", "1/3", "2/3", 0.6717], ["Te", "1b", "1/3", "2/3", 0.085], ["Te", "1b", "1/3", "2/3", 0.9149], ["S", "1a", 0, 0, 0.6039], ["S", "1a", 0, 0, 0.7395], ["S", "1b", "1/3", "2/3", 0.292], ["S", "1b", "1/3", "2/3", 0.4276]]}}, "values": {"formation_energy_eV_per_atom": -0.679, "energy_above_hull_meV_per_atom": 84, "cohesive_energy_eV_per_atom": 4.6, "band_gap_eV": 0.0, "states_at_fermi_level_per_eV_per_atom": 0.09, "unenhanced_sommerfeld_coefficient_mJ_per_K2_per_mol_of_atoms": 0.2, "density_g_per_cm3": 5.91, "volume_Å3_per_atom": 20.95, "magnetic_order": "none", "formation_energy_with_spin_orbit_eV_per_atom": -0.675, "band_gap_with_spin_orbit_eV": 0.0, "states_at_fermi_level_with_spin_orbit_per_eV_per_atom": 0.09, "dimensions_of_bonding": 2, "is_polar": true, "nearest_neighbours_Å": {"Mo–S": 2.43, "Mo–Te": 2.68}, "neighbours": {"Mo1": "6 Te at 2.68 Å and 6 Mo at 3.28 Å [MoTe₆ trigonal prism]", "Mo2 and Mo3": "6 S at 2.43 Å and 6 Mo at 3.28 Å [MoS₆ trigonal prism]", "Te1 and Te2": "3 Mo at 2.68 Å", "S1, S2, S3 and S4": "3 Mo at 2.43 Å"}, "lowest_mixture_of_other_formulas": [{"formula": "MoS2", "space_group": "P6_3/mmc", "share_of_atoms": 0.667, "formation_energy_eV_per_atom": -0.991, "structure_is_from": "the Materials Project"}, {"formula": "MoTe2", "space_group": "P6_3/mmc", "share_of_atoms": 0.333, "formation_energy_eV_per_atom": -0.306, "structure_is_from": "the Materials Project"}], "energy_above_that_mixture_meV_per_atom": 84}, "notes_on_the_results": {"notes": ["DFT reaches this structure both by itself and after a learned potential has taken the relaxation's first steps. No distortion of lower symmetry was looked for, except any that an order of spins or orbitals brings, so the crystal may be unstable against one.", "The states at the Fermi level are averaged over about 0.1 eV. Its bands overlap so little that this average may be what gives it most of them, so they and the Sommerfeld coefficient are only rough.", "Through its 6 Te, Mo1 shares edges with 6 Mo. Through their 6 S, Mo2 and Mo3 each share edges with 6 Mo.", "The strongest bonds, judged by their lengths, form layers, and the shortest contact between those is S–S at 3.62 Å.", "No lower state came from starting with parallel spins.", "Any gap is under 0.05 eV, as the valence and conduction bands touch or nearly do.", "With spin–orbit coupling it has no gap, as the valence and conduction bands touch. Without it there is none, as they touch.", "Its bands, in r²SCAN+rVV10, touch or overlap only slightly, and that functional can close a real gap."]}, "run_times": {"relaxation_and_ground_state": ["The learned potential PET-MAD, first guess at the structure, which DFT may not use (9 atoms): 19 s on 4 vCPUs (AMD EPYC).", "r²SCAN+rVV10 single point, 6 runs (9 atoms): from 12 s (225 k-points, light settings) to 24 s (98 k-points, spin-polarised) on 4 vCPUs (AMD EPYC), summing to 1.8 min.", "r²SCAN+rVV10 relaxation, 3 runs (9 atoms): from 11 s (450 k-points, 2 steps) to 14 s (242 k-points, 4 steps) on 16 vCPUs (AMD EPYC), summing to 39 s.", "r²SCAN+rVV10 relaxation, 2 runs (9 atoms): 13 s (98 k-points, 2 steps) and 29 s (49 k-points, 7 steps) on 4 vCPUs.", "r²SCAN+rVV10 single point with band energies, 3 runs (9 atoms, 288 k-points): from 9 s (bands at 54 k-points) to 24 s (bands at 481 k-points) on 16 vCPUs (AMD EPYC), summing to 49 s.", "r²SCAN+rVV10 single point with band energies (9 atoms, 288 k-points, bands at 11 k-points): 18 s on 4 vCPUs (AMD EPYC).", "r²SCAN+rVV10 single point with density of states (9 atoms, 144 k-points, 1,152-point k-mesh for the density of states): 11 s on 16 vCPUs (AMD EPYC).", "r²SCAN+rVV10+SOC single point with density of states (9 atoms, 144 k-points, 1,152-point k-mesh for the density of states): 37 s on 16 vCPUs (AMD EPYC).", "r²SCAN+rVV10+SOC single point with band energies (9 atoms, 144 k-points, bands at 11 k-points): 14 s on 16 vCPUs (AMD EPYC).", "Together these used 52 vCPU-minutes."]}}